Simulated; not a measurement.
{"formula": "NiO2", "space_group": "P-3m1", "property": "electronic permittivity and Born charges", "method": {"name": "HSE06 perturbation theory, with the ions held, on the structure from r²SCAN+U+rVV10 (U = 2.4 eV on Ni)", "program": "dft", "known_error": "In our tests of HSE06 on 19 crystals without moments, the electronic permittivity was typically 2% from the measured one, and at worst 35% too low."}, "notes": ["The indices and the reflectance, at normal incidence, hold well below the gap and above the vibrations, and the polarisability is by Clausius and Mossotti's relation. A single permittivity is a mean over directions, and the single index and the reflectance follow from the mean electronic permittivity. The principal indices are listed lowest first, and the birefringence is their spread.", "Tensors have x along a and y in the plane of a and b, and a Born tensor is that of the atom at its site's listed position, with a row for each direction of the field.", "The structure's stability wasn't tested in HSE06.", "The remaining notes are on the crystal's structure and ground state.", "In a compound of low-spin Fe, Co or Ni without moments, the gap in r²SCAN+U+rVV10 can be too wide as well as too narrow."], "caution": "Some of these results are doubtful; see the notes after them.", "values": {"electronic_permittivity": 8.97, "refractive_index": 3.0, "principal_refractive_indices": [1.857, 3.425, 3.425], "birefringence": 1.569, "reflectance_below_the_gap": 0.249, "electronic_polarisability_Å3_per_formula_unit": 5.01, "electronic_permittivity_tensor": [[11.7, 0, 0], [0, 11.7, 0], [0, 0, 3.45]], "born_charges_e": [{"site": "Ni", "mean": 3.53, "tensor": [[4.98, 0, 0], [0, 4.98, 0], [0, 0, 0.62]]}, {"site": "O", "mean": -1.76, "tensor": [[-2.49, 0, 0], [0, -2.49, 0], [0, 0, -0.31]]}]}, "structure": {"cell": {"a": 2.77, "c": 4.35}, "sites": [["Ni", "1a", 0, 0, 0], ["O", "2d", "1/3", "2/3", 0.2171]], "relaxed_in": "r²SCAN+U+rVV10 (U = 2.4 eV on Ni)", "starting_structure": "a guess, made by putting other elements into another crystal's structure, and relaxing or resizing it with learned potentials"}, "ground_state": {"method": "r²SCAN+U+rVV10", "program": "dft", "energy_above_hull_meV_per_atom": 156, "magnetic_order": "none"}, "notes_on_the_results": {"notes": ["Where the gap without exact exchange is narrow or closed, as it is here, HSE06's electronic permittivity can be far off.", "The remaining notes are on the crystal's structure and ground state.", "The crystal's relaxation began in space group C2/m with 3 atoms in the primitive cell, and ended within 0.03 Å of the higher symmetry of space group P-3m1."]}, "run_times": {"this_property": ["HSE06 single point (3 atoms, 128 k-points): 7 s on 16 vCPUs (AMD EPYC).", "HSE06 DFPT permittivity and Born charges with their ground state (3 atoms, 128 k-points, 256-point k-mesh for the field's response in a reduced basis, 2,112-point k-mesh for the sum of the electric susceptibility, 75-point k-mesh for the exact exchange in that response): 4.2 min on 16 vCPUs (AMD EPYC).", "Together these used 69 vCPU-minutes."]}}